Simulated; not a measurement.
{"formula": "ScNiZnIn", "space_group": "F-43m", "property": "Bader charges", "method": {"name": "r²SCAN, with Bader's analysis of the density", "program": "our DFT code", "known_error": "In our tests on over 100 crystals, our DFT code's and VASP's mean charges of an element differed by 0.01 e in the median, and by about 0.3 e at most, in perchlorates, where our DFT code's match a calculation with all the electrons."}, "notes": ["A Bader charge is not an oxidation state: in a salt it's usually smaller, and in an alloy it also counts how the atoms share the space.", "Our own script averages the atoms' charges, and gives any maximum of the density on a bond between two like atoms of a non-metal or metalloid to those atoms.", "Electrons between the atoms, as in an electride, count as an atom's unless the density has a maximum there."], "values": {"mean_charges_e": {"Sc": 1.45, "Ni": -0.9, "Zn": -0.4, "In": -0.15}, "mean_basin_volumes_Å3": {"Sc": 11.1, "Ni": 17.5, "Zn": 16.4, "In": 19.8}}, "structure": {"cell": {"a": 6.376}, "sites": [["Sc", "4a", 0, 0, 0], ["Ni", "4c", 0.25, 0.25, 0.25], ["Zn", "4d", 0.75, 0.75, 0.75], ["In", "4b", 0.5, 0.5, 0.5]], "relaxed_in": "r²SCAN", "starting_structure": "a calculated one from the Open Quantum Materials Database"}, "ground_state": {"method": "r²SCAN", "program": "our DFT code", "energy_above_hull_meV_per_atom": 72, "magnetic_order": "none"}, "run_times": {"this_property": ["Our DFT code, r²SCAN single point with Bader charges (4 atoms, 15×15×15 k-mesh): 17 s on 4 vCPUs (AMD EPYC)."]}}